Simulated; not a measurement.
{"formula": "Ca2TaWO6", "space_group": "P2_1/m", "property": "altermagnetism and spin splitting", "method": {"name": "r²SCAN+U (U = 3 eV on W)", "program": "dft", "known_error": "Its classing of a given order agreed with a second analysis for all 137 antiferromagnets in our tests, so it is as sure as the calculated order and structure."}, "notes": ["In the calculated order, spins are opposed in all of the W–W pairs at 3.93 Å and in none at 5.49 Å. The real crystal's pattern can be another.", "The values leave out spin–orbit coupling.", "The remaining notes are on the crystal's structure and ground state.", "The gap in r²SCAN+U may be too narrow, but a U on Mo or W can also open a gap in a crystal that is really a metal.", "The magnetic orders were compared without spin–orbit coupling, which is strong on W, and can change which is lowest.", "r²SCAN+U can choose the wrong magnetic order, or give one to a crystal that really has none."], "caution": "The crystal's structure or ground state is in some doubt; see the notes after the results.", "structure": {"cell": {"a": 5.49, "b": 7.862, "c": 5.686, "beta": 90.19}, "sites": [["Ca", "2e", 0.0101, 0.25, 0.5449], ["Ca", "2e", 0.4902, 0.25, 0.0602], ["Ta", "2a", 0, 0, 0], ["W", "2d", 0.5, 0, 0.5], ["O", "2e", 0.6103, 0.25, 0.4521], ["O", "2e", 0.9079, 0.25, 0.9661], ["O", "4f", 0.1888, 0.0502, 0.2867], ["O", "4f", 0.2916, 0.0475, 0.8093]], "relaxed_in": "r²SCAN+U (U = 3 eV on W)", "starting_structure": "a calculated one from the Materials Project"}, "values": {"is_altermagnet": false, "largest_spin_moment_within_a_sphere_μB": 1.35, "best_other_order_less_best_altermagnet_meV_per_magnetic_atom": -12}, "ground_state": {"method": "r²SCAN+U", "program": "dft", "energy_above_hull_meV_per_atom": 86, "magnetic_order": "antiferromagnetic"}, "notes_on_the_results": {"notes": ["It isn't an altermagnet, since a translation takes one spin's atoms to the other's, which makes the two spins' bands the same at every k-point. Of the orders that were searched, the best altermagnet lies 12 meV per W higher. That compares the best order of each sort on the structure and k-points of the search's rougher runs, and so leaves out what each gains by relaxing.", "The remaining notes are on the crystal's structure and ground state.", "Another structure of this formula, one from the Materials Project in space group P2_1/c, lies 21 meV per atom below the crystal.", "The lowest calculated mixture of competing phases rests on the fitted energy of W, with which that metal's compounds are usually off by 0.1 eV for each of its atoms, and seldom by over 0.3. Alloys and other metal-rich compounds of W are left out in r²SCAN+U, and one of them might lower the mixture."]}}